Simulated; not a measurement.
{"formula": "Hf", "space_group": "P6_3/mmc", "property": "dilute substitutional solute", "of": {"solute": "Sc"}, "method": {"name": "r²SCAN supercell, relaxed in a fixed cell and corrected for its strain", "program": "dft", "known_error": "In pure non-magnetic metals, plain r²SCAN missed 22 measured heats of solution by 0.13 eV on average and up to 0.5, 32 changes of volume by 0.6 Å³ and up to 3.8, with transition metals' the worst, and 18 bindings with a vacancy by 0.07 eV and up to 0.2, and all three heats at saturation were 0.3 to 0.7 eV too high."}, "notes": ["One atom of Sc took the place of one of Hf in a supercell of 48 atoms that repeats every 10.1 Å, and the atoms were relaxed in the fixed cell.", "No site between the atoms was calculated. Each relaxation kept its starting symmetry, so a lower form with less would have been missed. Zero-point motion and the entropy of vibrations are left out.", "The values leave out spin–orbit coupling."], "caution": "The crystal's structure or ground state is in some doubt; see the notes after the results.", "structure": {"cell": {"a": 3.198, "c": 5.047}, "sites": [["Hf", "2c", "1/3", "2/3", 0.25]], "relaxed_in": "r²SCAN", "starting_structure": "a measured one from the Crystallography Open Database"}, "values": {"replaces": "Hf", "heat_of_solution_from_its_element_eV": -0.05, "heat_of_solution_at_saturation_eV": 0.01, "change_of_volume_Å3_per_solute_atom": 0.8}, "ground_state": {"method": "r²SCAN", "program": "dft", "energy_above_hull_meV_per_atom": 0, "magnetic_order": "none"}, "notes_on_the_results": {"notes": ["Its heat of solution is −0.05 eV, counted from hcp Sc (space group P6_3/mmc, ferromagnetic in r²SCAN, unlike the real metal; the moments lower it by about 40 meV per atom), so dissolving it gives off heat. At saturation the heat is 0.01 eV, with a chemical potential, counted from the element at 0 K, of −0.06 eV for Sc, in equilibrium with solid ScHf₁₅ (structure by analogy). With little or no cost even then, it may dissolve far beyond the dilute limit, or form a compound that isn't listed.", "Relaxing moves the nearest atoms: 12 Hf by 0.01 Å outwards on average. By the cell's stress and the host's bulk modulus, each atom of Sc would swell the crystal by 0.8 Å³, or 4% of a mean atom's volume. The Sc has next to no moment.", "The remaining notes are on the crystal's structure and ground state.", "Learned potentials relaxed some other structures of this formula and put them higher, and DFT didn't calculate them, so one may still be lower."]}, "run_times": {"this_property": ["Choice of a supercell: 3 s on 16 vCPUs (Intel Xeon).", "r²SCAN single point, 3 runs (2 atoms, 3,888 k-points): 6 to 7 s each on 4 vCPUs (AMD EPYC), summing to 20 s.", "r²SCAN single point, 2 runs (48 atoms): 1.8 min (3×3×3 k-mesh, spin-polarised) and 3.0 min (162 k-points) on 16 vCPUs (AMD EPYC).", "r²SCAN relaxation in a fixed cell, 2 runs (48 atoms, 3×3×3 k-mesh): 55 s (3 steps) and 69 s (4 steps) on 16 vCPUs (AMD EPYC).", "Together these used 1.9 vCPU-hours.", "Its runs, timed or not, include those on the perfect crystal, but not any shared ones behind its elements' energies and its competing phases."]}}